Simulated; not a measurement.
{"formula": "C30H30ClNO6S", "space_group": "P1", "property": "relaxed structure and formation energy", "method": {"name": "r²SCAN+rVV10", "program": "dft", "known_error": "On molecular and organic crystals with hydrogen in our tests, none with a Hubbard U, it put 14 formation energies 0.1 eV per atom below their measured enthalpies, and made volumes 5% too small, on average. Its competing phases and elements may have used any of our builds. Put on one zero, their energies agreed within 0.13 meV per atom in nine of ten, but about one magnetic run in fifty ended in another state."}, "notes": ["The hull is built from a list of measured and predicted phases of these elements, in the same method. Most of those were relaxed by a learned potential and then loosely by DFT, which in a few left the potential's cell as it was.", "The formation energy leaves out zero-point energy, which matters with so much hydrogen.", "The cohesive energy is relative to free atoms, and not to free molecules.", "An organic compound can lie far above the hull and still keep, since its bonds change only over high barriers.", "The groups are judged by their atoms' distances, and leave out bonds to metals.", "A label such as C1 counts that element's sites, in the structure's order.", "The formation energy is relative to graphite, H₂ molecules, O₂ molecules, N₂ molecules, orthorhombic S₈ and Cl₂ molecules.", "Our list of phases has no other structure of this formula, so none was compared.", "In a crystal of molecules, the gap in r²SCAN+rVV10 was typically 35 to 45% narrower than by G₀W₀ in our tests."], "values": {"formation_energy_eV_per_atom": -0.175, "energy_above_hull_meV_per_atom": 230, "cohesive_energy_eV_per_atom": 4.92, "band_gap_eV": 2.83, "gap_is_direct": false, "least_direct_gap_eV": 2.85, "density_g_per_cm3": 1.4, "volume_Å3_per_atom": 9.79, "magnetic_order": "none", "covalent_groups_of_non_metals_per_formula_unit": {"C30H30ClNO6S": 1}, "dimensions_of_bonding": 0, "is_polar": true, "nearest_neighbours_Å": {"C–H": 1.08, "C–O": 1.21, "C–C": 1.34, "C–N": 1.41, "O–S": 1.44, "C–Cl": 1.74}, "neighbours": {"C1, C11, C12 and C24": "3 C at 1.39 to 1.51 Å", "C2": "2 C at 1.34 and 1.49 Å and 1 N at 1.41 Å", "C3": "2 H at 1.09 Å (109° apart), 1 O at 1.45 Å and 1 C at 1.51 Å (O–C–C 108°)", "C4 and C27": "3 H at 1.09 Å and 1 C at 1.50 to 1.51 Å", "C5": "2 C at 1.39 Å (121° apart) and 1 S at 1.76 Å", "C6 and C29": "1 H at 1.09 to 1.10 Å and 3 C at 1.49 to 1.55 Å", "C7, C8, C13, C14, C19, C21, C22, C23, C25, C26 and C30": "1 H at 1.08 to 1.09 Å and 2 C at 1.34 to 1.49 Å (C–C–C 118 to 124°)", "C9": "2 H at 1.09 Å (107° apart) and 2 C at 1.51 and 1.54 Å (C–C–C 102°)", "C10": "1 H at 1.10 Å, 1 N at 1.47 Å and 2 C at 1.51 and 1.54 Å", "C15 and C16": "1 O at 1.36 Å and 2 C at 1.39 to 1.42 Å", "C17 and C18": "3 H at 1.09 to 1.10 Å and 1 O at 1.42 to 1.43 Å", "C20": "2 C at 1.38 and 1.39 Å (122° apart) and 1 Cl at 1.74 Å", "C28": "2 O at 1.21 and 1.34 Å (125° apart) and 1 C at 1.49 Å", "H1, H2, H3, H4, H5, H6, H7, H8, H9, H10, H11, H12, H13, H14, H15, H16, H17, H18, H19, H20, H21, H22, H23, H24, H25, H26, H27, H28, H29 and H30": "1 C at 1.08 to 1.10 Å", "O1, O4 and O5": "2 C at 1.34 to 1.45 Å (117 to 118° apart)", "O2 and O3": "1 S at 1.44 Å", "O6": "1 C at 1.21 Å", "N": "2 C at 1.41 and 1.47 Å (117° apart) and 1 S at 1.68 Å", "S": "2 O at 1.44 Å (121° apart), 1 N at 1.68 Å and 1 C at 1.76 Å", "Cl": "1 C at 1.74 Å"}, "lowest_mixture_of_other_formulas": [{"formula": "C", "share_of_atoms": 0.384}, {"formula": "H2O", "space_group": "R-3", "share_of_atoms": 0.261, "formation_energy_eV_per_atom": -1.067, "structure_is_from": "the Materials Project"}, {"formula": "CH4", "space_group": "I-43m", "share_of_atoms": 0.254, "formation_energy_eV_per_atom": -0.258, "structure_is_from": "the Materials Project"}, {"formula": "NH4Cl", "space_group": "P-43m", "share_of_atoms": 0.087, "formation_energy_eV_per_atom": -0.706, "structure_is_from": "the Materials Project"}, {"formula": "S", "share_of_atoms": 0.015}], "energy_above_that_mixture_meV_per_atom": 230}, "structure": {"cell": {"a": 7.988, "b": 9.189, "c": 10.115, "alpha": 68.39, "beta": 78.24, "gamma": 84.27}, "sites": [["C", "1a", 0, 0, 0], ["C", "1a", 0.0043, 0.8447, 0.5839], ["C", "1a", 0.035, 0.4766, 0.8915], ["C", "1a", 0.1201, 0.4747, 1.0122], ["C", "1a", 0.1328, 0.8341, 0.2506], ["C", "1a", 0.1396, 0.1402, 0.3772], ["C", "1a", 0.1599, 0.0347, 0.0154], ["C", "1a", 0.2281, 0.9513, 0.138], ["C", "1a", 0.237, 0.2805, 0.3685], ["C", "1a", 0.2564, -0.0003, 0.4454], ["C", "1a", 0.32, 0.2129, 0.5003], ["C", "1a", 0.3251, 0.0506, 0.549], ["C", "1a", 0.3876, 0.2906, 0.5713], ["C", "1a", 0.3945, 0.9605, 0.6701], ["C", "1a", 0.4582, 0.2031, 0.6925], ["C", "1a", 0.46, 0.0374, 0.7432], ["C", "1a", 0.503, 0.8001, 0.9341], ["C", "1a", 0.5205, 0.4329, 0.7254], ["C", "1a", 0.6349, 0.429, 0.1859], ["C", "1a", 0.6721, 0.2746, 0.1965], ["C", "1a", 0.6974, 0.4846, 0.2763], ["C", "1a", 0.7709, 0.1761, 0.2931], ["C", "1a", 0.7983, 0.3879, 0.3729], ["C", "1a", 0.8368, 0.234, 0.3811], ["C", "1a", 0.9039, 0.9736, 0.566], ["C", "1a", 0.9066, 0.8824, 0.1145], ["C", "1a", 0.9353, 0.0852, 0.862], ["C", "1a", 0.9451, 0.6957, 0.7021], ["C", "1a", 0.9618, 0.135, 0.4742], ["C", "1a", 0.9706, 0.8006, 0.2404], ["H", "1a", 0.0863, 0.3838, 0.8499], ["H", "1a", 0.0362, 0.0874, 0.7703], ["H", "1a", 0.071, 0.5711, 0.0491], ["H", "1a", 0.0922, 0.3652, 0.1033], ["H", "1a", 0.123, 0.1439, 0.2717], ["H", "1a", 0.1537, 0.3825, 0.3678], ["H", "1a", 0.2587, 0.4829, 0.9783], ["H", "1a", 0.2349, 0.1252, 0.9279], ["H", "1a", 0.3332, 0.3171, 0.2695], ["H", "1a", 0.3552, 0.9754, 0.145], ["H", "1a", 0.3633, -0.0101, 0.3617], ["H", "1a", 0.3837, 0.417, 0.5334], ["H", "1a", 0.3961, 0.8339, 0.7064], ["H", "1a", 0.3679, 0.7724, 0.9538], ["H", "1a", 0.3894, 0.4809, 0.7251], ["H", "1a", 0.5564, 0.5023, 0.1098], ["H", "1a", 0.5448, 0.7678, 1.0374], ["H", "1a", 0.5804, 0.7365, 0.8695], ["H", "1a", 0.5782, 0.4608, 0.8012], ["H", "1a", 0.5958, 0.4839, 0.6169], ["H", "1a", 0.6635, 0.6027, 0.2731], ["H", "1a", 0.7989, 0.0564, 0.2983], ["H", "1a", 0.7777, 0.9617, 0.6331], ["H", "1a", 0.7818, 0.8552, 0.1046], ["H", "1a", 0.8482, 0.4318, 0.4429], ["H", "1a", 0.8994, 0.2067, 0.8504], ["H", "1a", 0.8968, 0.4659, 0.9246], ["H", "1a", 0.8222, 0.0317, 0.8568], ["H", "1a", 0.8977, 0.7101, 0.3293], ["H", "1a", 0.9715, 0.1918, 0.5507], ["O", "1a", 0.0722, 0.623, 0.7722], ["O", "1a", 0.1183, 0.5945, 0.4899], ["O", "1a", 0.3991, 0.7228, 0.3708], ["O", "1a", 0.5236, 0.2662, 0.7725], ["O", "1a", 0.5259, 0.9644, 0.8661], ["O", "1a", 0.7987, 0.6533, 0.7352], ["N", "1a", 0.1746, 0.8472, 0.5093], ["S", "1a", 0.2159, 0.733, 0.4092], ["Cl", "1a", 0.5917, 0.2053, 0.0837]], "relaxed_in": "r²SCAN+rVV10", "before_relaxation": {"source": "a measured one from the Crystallography Open Database", "space_group": "P1", "cell": {"a": 8.185, "b": 9.222, "c": 10.247, "alpha": 69.24, "beta": 80.11, "gamma": 84.35}, "sites": [["C", "1a", 0, 0, 0], ["C", "1a", 0.0007, 0.8595, 0.5702], ["C", "1a", 0.0034, 0.5031, 0.8838], ["C", "1a", 0.1039, 0.4826, 0.9939], ["C", "1a", 0.1298, 0.84, 0.248], ["C", "1a", 0.132, 0.1513, 0.3743], ["C", "1a", 0.1587, 0.0247, 0.0128], ["C", "1a", 0.2256, 0.945, 0.1362], ["C", "1a", 0.2286, 0.2888, 0.3687], ["C", "1a", 0.2474, 0.0101, 0.4409], ["C", "1a", 0.3135, 0.2195, 0.4994], ["C", "1a", 0.3186, 0.0595, 0.544], ["C", "1a", 0.3829, 0.2946, 0.5713], ["C", "1a", 0.3918, 0.9693, 0.6618], ["C", "1a", 0.4569, 0.2068, 0.6882], ["C", "1a", 0.4596, 0.043, 0.7347], ["C", "1a", 0.5197, 0.8042, 0.9135], ["C", "1a", 0.5295, 0.4321, 0.7243], ["C", "1a", 0.6198, 0.4386, 0.1969], ["C", "1a", 0.6614, 0.2895, 0.2004], ["C", "1a", 0.6869, 0.4934, 0.2839], ["C", "1a", 0.7667, 0.193, 0.2903], ["C", "1a", 0.7949, 0.3993, 0.3749], ["C", "1a", 0.8357, 0.2486, 0.3777], ["C", "1a", 0.9051, 0.9884, 0.5521], ["C", "1a", 0.9067, 0.8941, 0.1135], ["C", "1a", 0.9328, 0.0835, 0.863], ["C", "1a", 0.9384, 0.7118, 0.6825], ["C", "1a", 0.9621, 0.1486, 0.4669], ["C", "1a", 0.9698, 0.815, 0.2383], ["H", "1a", 0.0203, 0.4121, 0.8524], ["H", "1a", 0.0215, 0.1407, 0.7916], ["H", "1a", 0.0733, 0.5645, 0.0349], ["H", "1a", 0.0844, 0.381, 0.0677], ["H", "1a", 0.118, 0.1581, 0.2772], ["H", "1a", 0.1529, 0.3778, 0.3739], ["H", "1a", 0.2215, 0.4886, 0.9533], ["H", "1a", 0.2237, 0.0974, 0.9362], ["H", "1a", 0.3107, 0.3228, 0.2819], ["H", "1a", 0.3355, 0.9624, 0.1436], ["H", "1a", 0.34, 0.0029, 0.3656], ["H", "1a", 0.3798, 0.4047, 0.5408], ["H", "1a", 0.3949, 0.8593, 0.6913], ["H", "1a", 0.4025, 0.7783, 0.9364], ["H", "1a", 0.4159, 0.4771, 0.724], ["H", "1a", 0.5463, 0.5027, 0.1356], ["H", "1a", 0.5712, 0.765, 0.9998], ["H", "1a", 0.5769, 0.7564, 0.8458], ["H", "1a", 0.5841, 0.4613, 0.7887], ["H", "1a", 0.5915, 0.4711, 0.6287], ["H", "1a", 0.6595, 0.5964, 0.2823], ["H", "1a", 0.7916, 0.0895, 0.2922], ["H", "1a", 0.7929, 0.9781, 0.5963], ["H", "1a", 0.7974, 0.8754, 0.1056], ["H", "1a", 0.8402, 0.4386, 0.4345], ["H", "1a", 0.842, 0.1562, 0.8777], ["H", "1a", 0.8843, 0.5128, 0.9205], ["H", "1a", 0.8914, 0.0076, 0.8309], ["H", "1a", 0.9036, 0.7446, 0.3159], ["H", "1a", 0.9758, 0.1992, 0.5359], ["O", "1a", 0.0533, 0.6435, 0.7655], ["O", "1a", 0.1164, 0.6069, 0.4847], ["O", "1a", 0.3857, 0.7309, 0.3764], ["O", "1a", 0.525, 0.2666, 0.77], ["O", "1a", 0.5321, 0.9688, 0.8533], ["O", "1a", 0.8004, 0.6705, 0.7019], ["N", "1a", 0.1675, 0.8586, 0.5026], ["S", "1a", 0.2094, 0.7426, 0.4076], ["Cl", "1a", 0.5778, 0.2187, 0.09]]}}, "measured": ["Measured at 153 K: a = 8.185 Å, b = 9.222 Å, c = 10.247 Å, α = 69.24°, β = 80.11° and γ = 84.35° (Zhou et al., Organic letters, 2011; COD 1502565). The relaxed volume is 5.1% smaller. In the measured cell, the relaxed fractional coordinates put every atom but H within 0.28 Å of its measured place, and every H within 0.69 Å. A measured place of H is often rough, above all where it was found with X-rays, which hardly see H and put it too near the atom that it is bonded to."], "notes_on_the_results": {"notes": ["DFT reaches this structure both by itself and after a learned potential has taken the relaxation's first steps. No distortion of lower symmetry was looked for, except any that an order of spins or orbitals brings, so the crystal may be unstable against one.", "Its volume ends 5% smaller than in the measured structure from which it began. The calculation leaves out thermal and zero-point expansion.", "The strongest bonds, judged by their lengths, form separate C₃₀H₃₀O₆NSCl groups, and the shortest contact between those is H–H at 2.15 Å. Between atoms other than H it is C–O at 3.13 Å.", "No moments survive from a start with parallel spins.", "The band gap is indirect, from the zone-boundary point k = (0.5, 0, 0) to the zone-boundary point k = (0, 0.5, 0.5). The least direct gap lies at the zone-boundary point k = (0, 0.5, 0.5). Here k is in the reciprocal axes of the conventional cell."]}, "run_times": {"relaxation_and_ground_state": ["The learned potential PET-MAD, first guess at the structure, which DFT may not use (69 atoms): 82 s on 4 vCPUs (AMD EPYC).", "r²SCAN+rVV10 single point, 2 runs (69 atoms, 18 k-points, spin-polarised): 31 to 33 s each on 16 vCPUs (AMD EPYC).", "r²SCAN+rVV10 relaxation, 4 runs (69 atoms): from 22 s (18 k-points, 2 steps) to 1.7 min (18 k-points, 18 steps) on 16 vCPUs (AMD EPYC), summing to 3.6 min.", "r²SCAN+rVV10 single point with band energies, 2 runs (69 atoms, 18 k-points): 33 s (bands at 31 k-points) and 63 s (bands at 78 k-points) on 16 vCPUs (AMD EPYC).", "Together these used 1.8 vCPU-hours."]}}